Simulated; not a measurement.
{"material": "amorphous Sb₃₂Ga₂₈Te₄₀", "family": "selector and phase-change alloys", "design": {"base": "Sb", "second": "Te", "second_percent": 40, "third": "Ga", "third_percent": 28, "fourth": null, "fourth_percent": 0}, "nominal_atomic_percent": {"Ga": 28.0, "Sb": 32.0, "Te": 40.0}, "method": "One cell of this glass, which learned potentials quenched from the melt and DFT then relaxed. One cell's values scatter about the glass's. The melts were cooled under a load, which was chosen to bring six trial glasses near their measured densities. So fast a quench leaves more disorder than a real glass has, and the composition may really crystallise or unmix. VASP then calculated the cells in r²SCAN+rVV10 at one k-point, without spin. A cell counts as relaxed if no force is over 0.15 eV/Å. A learned potential proposes how the ions follow a strain or a field, and directions in which it slides are pinned. That can leave one cell's modulus a fifth too high. The moduli are Voigt's averages, an upper bound. Neighbours are counted within 0.4 Å of the sum of their covalent radii but not across four-membered rings, and their means are over the atoms. The mean bond length averages each kind of bond's median. The formation energy is from the elements' crystals and molecules, whose runs had their own cutoff and k-meshes, with no correction. The electrons' responses are plain r²SCAN's. The spectrum is of independent electrons on a finer mesh, with the empty bands raised by HSE06's shift. Tauc's line is fitted where α is 100,000 to 400,000 per cm. The index is at 1550 nm, from that spectrum alone. The index leaves out the defects' absorption, below the Tauc gap or under 0.25 eV in r²SCAN. A nearly gapless cell's index can be a fifth from the others'.", "check_against_measurements": {"summary": "Against measurements on chalcogenide films and glasses, this method's mean error, and its root-mean-square error in a change, were: density 3% low and 4% (32 cases, and 1 with no value); Young's modulus 14% low and 20% (32 cases); index 7% high and 11% (18 cases); dielectric constant κ 4% high and 24% (8 cases, and 2 with no value); Tauc gap 22% low and 29% (27 cases). Over amorphous materials of all sorts, they were 1% high and 2% for 50 bond lengths, and 1% high and 13% for 53 coordination numbers. Between like materials the Tauc gap did no better than predicting no change. There were too few cases to judge dielectric constant κ. No formation energy or thermal conductivity was compared.", "properties": {"density": {"bar": "met", "least_change_taken_as_resolved": "10%"}, "Young's modulus": {"bar": "missed, with an error in a change of 20%, against a bar of 13% and 44% for predicting no change", "least_change_taken_as_resolved": "22%"}, "refractive index": {"bar": "missed, with an error in a change of 11%, against a bar of 3.5% and 22% for predicting no change", "least_change_taken_as_resolved": "13%"}, "mean bond length": {"bar": "missed, with an error in a change of 2.7% among films, against a bar of 2% and 22% for predicting no change", "least_change_taken_as_resolved": "4%"}, "mean coordination number": {"bar": "missed, with an error in a change of 13% (15% among films), against a bar of 10% and 69% for predicting no change", "least_change_taken_as_resolved": "17%"}}, "failed": {"Tauc gap, between like materials": "an error in a change of 29%, against a bar of 9% and 24% for predicting no change"}}, "doubts": ["Its gap in r²SCAN is under 0.25 eV on the spectrum's finer mesh, and defect levels often inflate such a cell's ε∞, which here is 18.7."], "atoms_in_the_cell": {"Ga": 28, "Sb": 32, "Te": 40}, "density_g_per_cm3": 5.616, "youngs_modulus_gpa": 30.676, "mean_coordination": 3.22, "mean_bond_length_angstrom": 2.746, "formation_energy_ev_per_atom": -0.119, "static_dielectric_constant": 30.663, "refractive_index": 4.644, "tauc_gap_ev": 0.482, "bulk_modulus_gpa": 21.366, "shear_modulus_gpa": 12.166, "electronic_dielectric_constant": 18.679, "hse06_gap_between_levels_at_gamma_ev": 0.559, "failures": [], "structure_from_the_learned_potential": {"cubic_cell_side_angstrom": 14.721, "positions_angstrom": {"Ga": [[8.777, 2.506, 5.91], [0.704, 14.209, 8.166], [9.309, 10.659, 9.331], [6.016, 10.991, 7.048], [9.973, 2.383, 10.831], [7.569, 8.141, 6.141], [2.017, 2.108, 0.481], [2.784, 11.27, 8.403], [4.781, 5.868, 13.998], [10.013, 8.102, 12.339], [13.794, 2.076, 10.7], [13.969, 6.337, 10.058], [4.017, 9.073, 4.858], [4.634, 8.607, 2.509], [12.642, 12.318, 2.94], [0.404, 11.627, 0.484], [12.969, 1.565, 14.527], [0.353, 5.146, 13.646], [14.393, 9.977, 5.718], [0.398, 3.461, 6.912], [0.854, 14.46, 5.687], [11.725, 2.312, 4.673], [10.515, 5.611, 4.272], [10.74, 13.995, 10.234], [2.25, 8.322, 0.134], [9.607, 0.11, 2.715], [14.45, 8.733, 12.274], [5.872, 12.335, 10.157]], "Sb": [[11.91, 9.04, 5.748], [13.768, 12.432, 9.488], [2.727, 2.12, 12.616], [6.776, 2.782, 4.216], [9.638, 14.591, 13.656], [8.077, 5.096, 8.255], [1.967, 6.818, 7.245], [11.827, 12.999, 12.46], [5.956, 6.452, 9.696], [1.125, 14.22, 1.069], [2.366, 13.275, 10.052], [4.183, 4.213, 9.87], [3.64, 2.328, 2.561], [3.407, 13.953, 14.015], [5.074, 3.429, 7.093], [8.103, 6.492, 1.232], [2.624, 14.533, 3.495], [4.581, 11.399, 14.599], [5.834, 8.179, 13.242], [5.353, 0.6, 1.008], [6.837, 9.08, 1.047], [2.708, 4.988, 12.509], [8.381, 0.297, 11.08], [5.227, 13.239, 2.992], [4.063, 0.789, 6.586], [6.856, 4.192, 13.687], [3.317, 9.624, 12.713], [5.521, 2.436, 11.777], [9.552, 10.28, 2.393], [7.745, 6.411, 11.976], [6.433, 0.025, 5.152], [8.395, 2.308, 1.84]], "Te": [[1.135, 2.086, 9.04], [10.897, 3.652, 2.482], [3.424, 6.36, 1.554], [9.055, 8.228, 8.314], [13.887, 5.818, 7.456], [8.001, 6.263, 4.242], [10.202, 0.29, 5.37], [12.752, 10.639, 1.023], [7.752, 12.588, 8.279], [8.321, 12.702, 1.769], [2.279, 10.304, 1.918], [9.301, 10.636, 11.959], [10.805, 11.48, 4.661], [10.55, 7.334, 0.076], [14.394, 7.516, 14.625], [0.614, 11.184, 12.598], [0.365, 10.106, 8.302], [14.123, 0.198, 12.558], [1.408, 8.158, 4.772], [7.636, 2.24, 8.297], [12.247, 0.112, 2.055], [13.265, 4.465, 11.767], [4.935, 9.975, 9.335], [10.03, 4.943, 10.279], [14.479, 3.49, 0.911], [12.31, 8.323, 10.743], [12.277, 7.362, 3.553], [3.65, 11.608, 5.894], [7.211, 10.308, 4.811], [6.274, 12.833, 12.664], [10.878, 4.153, 6.449], [4.672, 14.651, 9.3], [11.843, 1.462, 9.098], [2.556, 4.452, 5.735], [5.053, 7.254, 6.498], [11.256, 12.237, 8.216], [0.128, 12.214, 4.388], [10.715, 2.493, 13.495], [14.335, 2.039, 4.825], [1.53, 7.475, 10.759]]}}, "structure_relaxed_by_dft": {"cubic_cell_side_angstrom": 14.795, "positions_angstrom": {"Ga": [[8.802, 2.551, 5.935], [0.717, 14.342, 8.191], [9.416, 10.789, 9.315], [6.06, 10.943, 7.096], [10.049, 2.357, 10.847], [7.63, 8.195, 6.131], [1.972, 2.091, 0.45], [2.797, 11.364, 8.435], [4.716, 5.841, 14.247], [9.857, 8.077, 12.188], [13.931, 2.122, 10.806], [14.026, 6.426, 10.122], [4.011, 9.184, 4.934], [4.754, 8.681, 2.618], [12.769, 12.394, 2.911], [0.397, 11.659, 0.488], [13.027, 1.578, 14.562], [0.329, 5.178, 13.662], [14.461, 10.096, 5.758], [0.363, 3.522, 6.98], [0.875, 14.596, 5.703], [11.796, 2.406, 4.751], [10.496, 5.698, 4.271], [10.89, 14.036, 10.203], [2.266, 8.376, 0.198], [9.72, 0.093, 2.734], [14.544, 8.811, 12.262], [5.885, 12.385, 10.198]], "Sb": [[11.94, 9.161, 5.756], [13.812, 12.506, 9.463], [2.507, 2.191, 12.659], [6.812, 2.807, 4.184], [9.795, 14.446, 13.62], [8.05, 5.206, 8.484], [1.951, 6.851, 7.283], [12.011, 12.938, 12.379], [6.028, 6.327, 10.21], [1.167, 14.276, 1.041], [2.381, 13.391, 10.067], [4.152, 4.191, 9.986], [3.707, 2.293, 2.451], [3.41, 13.978, 14.032], [5.12, 3.445, 7.148], [8.143, 6.57, 1.018], [2.652, 14.627, 3.495], [4.584, 11.444, 14.64], [5.851, 8.099, 13.325], [5.424, 0.518, 0.941], [6.858, 9.158, 0.99], [2.716, 5.032, 12.626], [8.522, 0.171, 11.062], [5.255, 13.279, 3.018], [4.162, 0.759, 6.617], [6.432, 3.816, 13.98], [3.363, 9.602, 12.795], [5.302, 2.274, 11.908], [9.586, 10.314, 2.329], [7.795, 5.971, 12.486], [6.543, 0.011, 5.095], [8.517, 2.311, 1.869]], "Te": [[1.154, 2.141, 9.083], [10.972, 3.691, 2.528], [3.432, 6.459, 1.708], [9.028, 8.306, 8.392], [13.922, 5.86, 7.507], [7.976, 6.314, 4.203], [10.301, 0.345, 5.392], [12.798, 10.717, 0.988], [7.752, 12.66, 8.33], [8.311, 12.806, 1.848], [2.321, 10.409, 1.926], [9.652, 10.89, 11.921], [10.85, 11.545, 4.561], [10.582, 7.44, 0.027], [14.487, 7.573, 14.626], [0.745, 11.205, 12.643], [0.362, 10.199, 8.329], [14.267, 0.222, 12.649], [1.394, 8.25, 4.833], [7.659, 2.313, 8.338], [12.354, 0.124, 2.026], [13.299, 4.517, 11.82], [4.916, 10.034, 9.405], [10.05, 4.967, 10.451], [14.525, 3.519, 0.867], [12.407, 8.436, 10.759], [12.309, 7.439, 3.601], [3.71, 11.759, 5.971], [7.352, 10.394, 4.854], [6.332, 12.815, 12.7], [10.873, 4.251, 6.471], [4.701, 14.794, 9.355], [11.981, 1.51, 9.164], [2.551, 4.491, 5.807], [5.037, 7.418, 6.612], [11.376, 12.307, 8.101], [0.16, 12.296, 4.404], [10.72, 2.366, 13.544], [14.402, 2.143, 4.844], [1.548, 7.531, 10.748]]}}, "run_times": ["melt and quench on a learned NEP in LAMMPS, and an anneal on PET-MAD-S 1.6, 6 runs (100 atoms): 955 to 1,121 s each on 4 vCPUs (AMD EPYC).", "r²SCAN+rVV10 relaxation in VASP, 6 runs (100 atoms): 695 to 1,525 s each on 16 vCPUs (AMD EPYC).", "r²SCAN response to a field in VASP, 4 runs (100 atoms): 1,858 to 3,526 s each on 16 vCPUs (AMD EPYC, Intel Xeon).", "r²SCAN+rVV10 force constants in VASP, 4 runs (100 atoms): 500 to 783 s each on 16 vCPUs (AMD EPYC, Intel Xeon).", "r²SCAN+rVV10 elastic constants in VASP, 6 runs (100 atoms): 736 to 1,476 s each on 16 vCPUs (AMD EPYC, Intel Xeon).", "HSE06 levels in VASP, 4 runs (100 atoms): 152 to 283 s each on 16 vCPUs (AMD EPYC).", "r²SCAN optical spectrum in VASP, 4 runs (100 atoms): 439 to 689 s each on 16 vCPUs (AMD EPYC, Intel Xeon)."]}